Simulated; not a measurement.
{"formula": "Cu3V2O8", "space_group": "P-1", "property": "dielectric response", "method": {"name": "r²SCAN finite displacements for the vibrations and the Born charges, by forces and Berry phases, and HSE06 perturbation theory for the electronic permittivity, at 0 K, in its magnetic order", "program": "dft", "known_error": "In our tests of this method on magnetic insulators in which HSE06 gave a value, most of them with a U, the electronic permittivity was typically 5% from the measured one (12 crystals, whose mean errors reached 10%), and the static one typically 7% (15, many measured at room temperature, whose mean errors reached 21%)."}, "notes": ["Perturbation theory here doesn't take r²SCAN with spin, so the electronic permittivity is HSE06's, on the same structure.", "The indices and the reflectance, at normal incidence, hold well below the gap and above the vibrations, and the polarisability is by Clausius and Mossotti's relation. A single permittivity is a mean over directions, and the single index and the reflectance follow from the mean electronic permittivity. The principal indices are listed lowest first, and the birefringence is their spread.", "Tensors have x along a and y in the plane of a and b, and a Born tensor is that of the atom at its site's listed position, with a row for each direction of the field. An element's sites are numbered in the structure's order.", "The listed frequencies are harmonic, at Γ and transverse, with each degenerate set given once. Stability away from Γ wasn't calculated.", "The remaining notes are on the crystal's structure and ground state.", "r²SCAN can choose the wrong magnetic order, or give one to a crystal that really has none."], "caution": "Some of these results are doubtful; see the notes after them.", "structure": {"cell": {"a": 5.078, "b": 5.416, "c": 6.501, "alpha": 69.47, "beta": 87.89, "gamma": 68.83}, "sites": [["Cu", "1a", 0, 0, 0], ["Cu", "2i", 0.2638, 0.1873, 0.3289], ["V", "2i", 0.3667, 0.3421, 0.7853], ["O", "2i", 0.1373, 0.6696, 0.6519], ["O", "2i", 0.2282, 0.1975, 0.0325], ["O", "2i", 0.3105, 0.6444, 0.167], ["O", "2i", 0.3796, 0.1396, 0.6221]], "relaxed_in": "r²SCAN", "starting_structure": "a measured one from the Crystallography Open Database"}, "values": {"static_permittivity": 8.93, "electronic_permittivity": 4.37, "ionic_permittivity": 4.56, "refractive_index": 2.09, "principal_refractive_indices": [1.963, 2.078, 2.22], "birefringence": 0.257, "reflectance_below_the_gap": 0.124, "electronic_polarisability_Å3_per_formula_unit": 19.6, "static_permittivity_tensor": [[9.96, 0.35, 0.11], [0.35, 9.18, 0.14], [0.11, 0.14, 7.64]], "electronic_permittivity_tensor": [[4.59, -0.39, 0.3], [-0.39, 4.33, 0.07], [0.3, 0.07, 4.18]], "born_charges_e": [{"site": "Cu1", "mean": 1.89, "tensor": [[2.9, -0.41, 0.86], [-0.07, 1.72, -0.25], [0.3, -0.49, 1.03]]}, {"site": "Cu2", "mean": 2.25, "tensor": [[1.97, -0.17, -0.06], [-0.66, 2.31, 0.31], [0.44, 0.33, 2.47]]}, {"site": "V", "mean": 4.34, "tensor": [[4.53, -0.57, 0.13], [-0.22, 4.27, -0.02], [0.19, 0.26, 4.22]]}, {"site": "O1", "mean": -1.83, "tensor": [[-1.64, 1.4, -0.52], [1.12, -2.65, 0.98], [-0.42, 0.81, -1.21]]}, {"site": "O2", "mean": -1.81, "tensor": [[-1.73, -0.26, 0.82], [-0.18, -1.05, -0.09], [0.85, 0.2, -2.66]]}, {"site": "O3", "mean": -1.9, "tensor": [[-3.72, -0.12, -0.67], [0.09, -0.98, 0.17], [-0.78, 0.19, -1.0]]}, {"site": "O4", "mean": -1.99, "tensor": [[-0.85, -0.07, -0.13], [-0.11, -2.77, -1.23], [-0.43, -1.54, -2.35]]}], "infrared_active_frequencies_cm-1": [82, 125, 167, 199, 223, 247, 270, 283, 322, 353, 392, 458, 480, 559, 706, 756, 792, 880], "permittivity_that_each_adds": [0.93, 0.11, 0.43, 0.09, 0.07, 0.19, 0.24, 0.17, 0.07, 0.08, 0.21, 0.05, 0.14, 0.15, 0.72, 0.41, 0.26, 0.26], "other_optical_frequencies_cm-1": [76, 114, 148, 168, 182, 213, 250, 306, 325, 353, 396, 423, 464, 533, 734, 778, 798, 900], "highest_polar_longitudinal_frequency_cm-1": 986}, "ground_state": {"method": "r²SCAN", "program": "dft", "energy_above_hull_meV_per_atom": 7, "magnetic_order": "antiferromagnetic"}, "notes_on_the_results": {"notes": ["Of the 4.56 that the ions add to the mean permittivity, 0.93 comes from the vibration at 82 cm⁻¹ (kinetic energy 77% Cu and 18% O), 0.72 from that at 706 cm⁻¹ (72% O and 28% V) and 0.43 from that at 167 cm⁻¹ (51% O, 39% Cu and 11% V). The polar vibrations' mean frequency, weighted by what each adds and taken over inverse squares, is 159 cm⁻¹.", "The lowest optical vibration's kinetic energy is 86% Cu and 12% O, and the highest one's 82% O and 18% V.", "Where the gap without exact exchange is narrow or closed, as it is here, HSE06's electronic permittivity can be far off.", "The structure's symmetry forbids piezoelectricity.", "For comparison, the crystal was relaxed again and calculated wholly in PBEsol, with a U of 7 eV on Cu and 2.4 eV on V. Its volume there is 0.3% larger. That gives a mean electronic permittivity of 5.45 and a static one of 10.8, with the lowest vibration at 69 cm⁻¹. That relaxation, and any run in PBEsol with phonons or Berry phases, count in this record's times, but not in its values.", "The remaining notes are on the crystal's structure and ground state.", "Another structure of this formula, a measured one (COD 9015127) in space group P2_1/c, lies 5 meV per atom below the crystal.", "Without a U, the gap in r²SCAN of a compound with moments on an open d shell can be several times too narrow."]}, "run_times": {"this_property": ["r²SCAN finite-difference Γ-point phonons with their ground state (26 atoms, 90 k-points, spin-polarised): 61 min on 16 vCPUs (AMD EPYC).", "r²SCAN single point with Berry-phase polarisation, 40 runs (26 atoms, 168 k-points, spin-polarised): 3.7 to 7.2 min each on 16 vCPUs (AMD EPYC), summing to 3.8 h.", "HSE06 single point (26 atoms, 32 k-points, spin-polarised): 8.7 min on 16 vCPUs (AMD EPYC).", "HSE06 DFPT permittivity and Born charges with their ground state (26 atoms, 32 k-points, spin-polarised): 37 min on 32 vCPUs (AMD EPYC).", "PBEsol+U single point, 3 runs (26 atoms, spin-polarised): from 16 s (32 k-points) to 59 s (126 k-points) on 16 vCPUs (AMD EPYC), summing to 1.7 min.", "PBEsol+U search for the lowest filling of the orbitals (26 atoms, 12 k-points, spin-polarised, light settings): 17 s on 4 vCPUs (AMD EPYC).", "PBEsol+U relaxation (26 atoms, 32 k-points, spin-polarised, 12 steps): 82 s on 16 vCPUs (AMD EPYC).", "PBEsol+U single point with band energies, 3 runs (26 atoms, 126 k-points, spin-polarised): from 18 s (bands at 15 k-points) to 38 s (bands at 131 k-points) on 16 vCPUs (AMD EPYC), summing to 90 s.", "PBEsol+U DFPT Γ-point phonons, permittivity and Born charges with their ground state (26 atoms, 60 k-points, 96-point k-mesh for the field's response in a reduced basis, spin-polarised): 81 min on 16 vCPUs (AMD EPYC).", "Together these used 123 vCPU-hours."]}}